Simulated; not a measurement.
{"material": "amorphous Si₆₀B₄₀ oxide", "nominal_atomic_percent": {"B": 14.29, "O": 64.29, "Si": 21.43}, "how_its_cells_were_made": "The learned potential PET-MAD-S 1.6 cooled 6 melts of about 98 atoms (starting temperature 4300 to 4500 K) at 120 K/ps, with its pressure corrected to DFT's, to 45% of their starting temperature, and then to 300 K in a few ps. VASP, in r²SCAN+rVV10 without spin, then relaxed each glass's atoms and volume at 0 K. Springs kept the hot anions from pairing. So fast a quench leaves more disorder than a real glass has, and the composition may really crystallise or unmix.", "caution": "Some of these results are doubtful; see the notes after them.", "cell": "Number 5 of 6. One cell's values scatter about the glass's.", "atoms_in_the_cell": {"B": 14, "O": 63, "Si": 21}, "structure": {"method": "A learned potential's quench, last relaxed in r²SCAN+rVV10 by our DFT code.", "cubic_cell_side_angstrom": 11.281, "positions_angstrom": {"B": [[11.03, 10.3, 7.2], [9.39, 6.73, 5.78], [0.24, 4.82, 0.2], [9.49, 3.18, 2.62], [3.11, 4.72, 10.5], [5.29, 4.45, 3.82], [5.13, 9.85, 0.47], [4.07, 2.58, 10.17], [10.28, 0.24, 10.65], [1.26, 10.87, 10.23], [9.68, 4.31, 6.22], [5.02, 9.86, 9.43], [8.5, 7.73, 10.54], [1.87, 9.47, 6.34]], "O": [[8.46, 6.37, 10.58], [6.86, 9.58, 3.94], [2.6, 8.93, 7.33], [8.53, 6.42, 2.65], [6.99, 3.09, 7.76], [9.97, 3.33, 6.88], [10.71, 9.1, 7.81], [7.52, 0.69, 6.96], [3.0, 0.96, 7.2], [0.11, 0.18, 9.84], [5.55, 3.15, 3.45], [0.73, 4.52, 1.46], [6.9, 0.92, 3.42], [8.15, 3.21, 2.84], [6.26, 5.4, 3.63], [10.01, 10.43, 0.14], [4.12, 4.79, 4.42], [2.37, 10.13, 2.62], [1.56, 4.48, 4.01], [6.16, 7.58, 2.31], [5.75, 10.03, 1.67], [9.94, 2.54, 1.51], [2.14, 9.14, 5.04], [11.14, 6.32, 3.13], [3.7, 3.61, 11.01], [3.65, 11.27, 4.77], [8.31, 3.71, 11.0], [8.52, 10.6, 2.19], [9.54, 1.39, 10.57], [4.56, 8.63, 9.09], [0.46, 6.07, 10.95], [8.23, 9.49, 7.0], [4.74, 4.3, 7.77], [1.79, 8.0, 0.99], [4.36, 8.92, 3.7], [3.61, 6.63, 7.78], [6.47, 4.95, 9.66], [0.93, 10.43, 6.56], [9.42, 5.37, 5.48], [8.34, 8.47, 0.4], [10.09, 8.57, 2.27], [2.09, 7.75, 9.66], [9.21, 7.06, 7.08], [5.78, 10.02, 10.57], [3.02, 5.85, 11.26], [2.47, 4.63, 6.49], [1.43, 10.52, 0.25], [5.25, 1.68, 6.15], [2.96, 2.48, 5.05], [7.44, 2.74, 5.25], [10.38, 3.82, 3.43], [4.73, 10.97, 8.68], [2.23, 10.67, 9.28], [10.86, 3.87, 10.75], [3.18, 1.63, 9.81], [8.7, 8.37, 9.36], [5.33, 2.55, 9.67], [3.81, 9.49, 0.44], [6.73, 5.38, 1.01], [10.1, 0.02, 7.08], [9.55, 7.62, 4.76], [8.8, 11.03, 4.84], [2.6, 4.68, 9.21]], "Si": [[1.83, 6.94, 11.04], [7.51, 5.1, 10.9], [0.34, 4.78, 3.01], [5.92, 3.75, 8.74], [5.76, 9.0, 2.92], [7.79, 10.86, 3.6], [9.67, 2.86, 11.22], [9.2, 8.5, 7.84], [7.01, 2.5, 3.71], [3.32, 5.06, 7.8], [2.77, 4.08, 4.99], [2.35, 9.53, 1.12], [6.78, 2.05, 6.55], [3.13, 9.91, 4.03], [3.73, 1.26, 5.77], [6.95, 6.18, 2.4], [9.82, 7.25, 3.18], [3.3, 0.44, 8.69], [9.24, 9.53, 1.24], [8.65, 10.97, 6.46], [3.19, 8.01, 8.49]]}}, "density": {"method": "The volume that VASP's r²SCAN+rVV10 gave after the learned potential's quench.", "known_error": "It was 4% from the measured density (root mean square) in 45 oxide glasses and dense films.", "g_per_cm3": 2.02}, "thermal_conductivity": {"method": "Calculated by the harmonic theory of Allen and Feldman, in r²SCAN+rVV10 without spin, by our plane-wave PAW DFT code. That relaxed the cell's atoms again at its volume, to 0.003 eV/Å, and found its force constants by perturbation theory, at 500 eV and Γ. They were interpolated to 4×4×4 wavevectors, with the long-ranged forces of the Born charges. A mode's diffusivity sums its couplings to the others by the heat flux, and we gave that sum's delta function a Gaussian's standard deviation of 1.7 meV, which is four spacings of the lower half of the modes. The modes have Bose–Einstein statistics, and the structure is frozen at every temperature. Anharmonicity, the long free paths of sound waves, any electrons' heat and a film's interfaces are left out.", "known_error": "It usually reads low, and it failed its check on films. For about 55 bulk oxide glasses at room temperature, it gave a median 0.8 of the measured value, and 0.65 to 1.1 for eight in ten. About a quarter of those were measured as diffusivities, which we multiplied by our own heat capacities. For 19 oxide and nitride films the median was 0.8 too, but that range was 0.5 to 1.6, and it predicted the changes between one laboratory's films no better than assuming none. In–Zn and In–Ga–Zn oxides read 0.45 to 0.75, and no oxide of Hf or Zr could be checked. Other temperatures are nearly unchecked, and the cold values can be much lower still, as Si₃N₄'s was at 100 K.", "at_300_k_w_per_m_k": 0.777, "along_x_y_and_z_at_300_k_w_per_m_k": [0.649, 0.868, 0.814], "by_temperature_w_per_m_k": {"100 K": 0.398, "150 K": 0.542, "200 K": 0.643, "250 K": 0.719, "300 K": 0.777, "400 K": 0.86, "500 K": 0.915, "600 K": 0.953}}, "dielectric_response": {"method": "Perturbation theory in r²SCAN+rVV10 by our DFT code, on a shifted 2×2×2 mesh, with the ions' part from the harmonic modes at Γ. One soft mode can dominate that part in a cell.", "known_error": "These weren't themselves checked against measurements. In 356 oxide cells both constants were a median 2% above those of a method in VASP, whose static constant erred by about 25% against measured oxides. That one was 1.6 to 1.8 times too high for five of nine films with much La or Zr, and only 0.4 to 0.6 of the four highest measured constants, those of Nb₂O₅, SrTa₂O₆, LaLuO₃ and a bismuth borate.", "electronic_dielectric_constant": 2.09, "static_dielectric_constant": 3.57, "mean_born_charges_e": {"B": 2.13, "O": -1.56, "Si": 3.25}}, "notes_on_the_results": {"caution": ["In this cell, as last relaxed in r²SCAN+rVV10 by our DFT code, boron has only two neighbours within 2 Å at 1 of 14 sites. The learned potential's fast quench often leaves such atoms, which a real glass needn't have. In r²SCAN+rVV10, cells with them typically have a harmonic mode at 1,800 to 2,100 cm⁻¹, which cells without them lack."]}, "run_times": ["r²SCAN+rVV10 relaxation, perturbation theory with a field and Allen–Feldman sums in our DFT code (98 atoms): 437 s on 16 vCPUs (AMD EPYC)."]}